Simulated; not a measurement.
{"formula": "Mg5GaSn4", "space_group": "P4/mmm", "property": "electric field gradients and quadrupole couplings", "method": {"name": "r²SCAN", "program": "dft", "known_error": "In our tests on 74 crystals, 83 quadrupole couplings of various elements lay typically 10% from the measured ones, and within 25% four times in five, though small ones can be far off."}, "notes": ["The gradients are for atoms at rest. Vzz is the tensor's principal value of largest size. A coupling is the size of eQVzz/h, for the isotope's tabulated quadrupole moment Q (Stone, IAEA, INDC(NDS)-0833, 2021). A site's number counts its element's sites in the structure's order.", "Spin–orbit coupling is left out, which can move the gradients at and beside Sn. In our tests it moved some heavy elements' by next to nothing, and Bi's in Bi₂Se₃ by over half.", "The remaining notes are on the crystal's structure and ground state.", "r²SCAN puts grey tin, the reference for Sn, about 0.1 eV per atom too far below white tin, the metal (against the real difference in Mehl et al., arXiv:2010.07168). So a metal's formation energy can be about 0.1 eV too high for each Sn atom, as our fit to measured intermetallics also finds, with a wide scatter. That changes its energy above the hull only where elemental Sn is a competing phase."], "caution": "Some of these results are doubtful; see the notes after them.", "structure": {"cell": {"a": 3.272, "c": 21}, "sites": [["Mg", "1a", 0, 0, 0], ["Mg", "2g", 0, 0, 0.2062], ["Mg", "2g", 0, 0, 0.4149], ["Ga", "1d", 0.5, 0.5, 0.5], ["Sn", "2h", 0.5, 0.5, 0.103], ["Sn", "2h", 0.5, 0.5, 0.3096]], "relaxed_in": "r²SCAN", "starting_structure": "a calculated one from the Alexandria database"}, "values": {"sites": {"Mg1": {"Vzz_1e21_V_per_m2": -0.03}, "Mg2": {"Vzz_1e21_V_per_m2": 0.02}, "Mg3": {"Vzz_1e21_V_per_m2": 0.13, "asymmetry": 0.0, "isotope": "25Mg", "quadrupole_coupling_size_MHz": 0.611, "highest_NQR_line_MHz": 0.183}, "Ga": {"Vzz_1e21_V_per_m2": -2.75, "asymmetry": 0.0, "Vzz_axis": "along c", "isotope": "69Ga", "quadrupole_coupling_size_MHz": 11.4, "highest_NQR_line_MHz": 5.7}, "Sn1": {"Vzz_1e21_V_per_m2": -11.3, "asymmetry": 0.0}, "Sn2": {"Vzz_1e21_V_per_m2": -9.13, "asymmetry": 0.0}}}, "ground_state": {"method": "r²SCAN", "program": "dft", "energy_above_hull_meV_per_atom": 115, "magnetic_order": "none"}, "notes_on_the_results": {"notes": ["By Löwdin's projections, Ga's p orbital along the axis of Vzz holds 1.10 electrons, and the two across it 0.89 each on average. These counts move charge from anions to cations, so they compare only between sites with like neighbours, and to about 0.03 electron. In our tests such counts followed large changes of a gradient, but not always those of about 10%.", "At Mg1, Mg2, Mg3, Sn1 and Sn2, a coarser mesh of k-points may change the gradient by up to a quarter, or by 0.04 × 10²¹ V/m² where it is small.", "At Mg1 the asymmetry comes out as 0.00, and 25Mg's coupling and highest NQR line as 0.146 and 0.044 MHz. Only Vzz is given as a value, and it shows only that the gradient is near zero, since in a metal so small a one may be mostly the k-mesh's noise.", "At Mg2 the asymmetry comes out as 0.00, and 25Mg's coupling and highest NQR line as 0.083 and 0.025 MHz. Only Vzz is given as a value, and it shows only that the gradient is near zero, since in a metal so small a one may be mostly the k-mesh's noise.", "The remaining notes are on the crystal's structure and ground state.", "The crystal's relaxation moved far from the starting structure."]}, "run_times": {"this_property": ["r²SCAN single point with electric field gradients (10 atoms, 1,764 k-points): 16 s on 16 vCPUs (AMD EPYC).", "r²SCAN single point with electric field gradients (10 atoms, 784 k-points): 25 s on 4 vCPUs (AMD EPYC).", "r²SCAN single point (10 atoms, 392 k-points): 39 s on 4 vCPUs (Intel Xeon).", "Together these used 8.5 vCPU-minutes."]}}